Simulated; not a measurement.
{"formula": "Ti4Nb2In", "space_group": "C2/m", "property": "plasma frequency and Fermi velocity", "method": {"name": "r²SCAN", "program": "The DFT code and BoltzTraP2 26.3.1", "known_error": "In our tests on 28 metals, its plasma frequencies missed the measured ones by 13% in the median and were mostly too high, most of all in the magnets Fe and FeSn, at 1.7 and 2.6 times the measured."}, "notes": ["BoltzTraP2 interpolated the bands from 3581 irreducible k-points. The sums over the Fermi surface are at 300 K, without spin–orbit coupling. The plasma frequency is Drude's, unscreened. All electrons are taken to have one mean free path λ, which isn't calculated. Correlations that make electrons heavier are left out.", "These are the figures of the magnetic order that is given, and can change much with that order.", "The remaining notes are on the crystal's structure and ground state.", "r²SCAN can give a metal moments that are too large, or that the real one lacks, and can choose the wrong order."], "structure": {"cell": {"a": 19.418, "b": 4.678, "c": 2.866, "beta": 101.49}, "sites": [["Ti", "4i", 0.1475, 0, 0.8708], ["Ti", "4i", 0.4256, 0, 0.5167], ["Nb", "4i", 0.2857, 0, 0.6877], ["In", "2a", 0, 0, 0]], "relaxed_in": "r²SCAN", "starting_structure": "a calculated one from the Alexandria database"}, "values": {"plasma_frequency_eV": 2.9, "rms_fermi_velocity_1e5_m_per_s": 2.54, "resistivity_times_mean_free_path_1e-16_ohm_m2": 16.1, "lowest_plasma_frequency_eV": 1.99, "highest_plasma_frequency_eV": 3.5, "resistivity_times_mean_free_path_along_best_axis_1e-16_ohm_m2": 11.5, "resistivity_times_mean_free_path_along_worst_axis_1e-16_ohm_m2": 30.4, "spin_polarisation_of_current_percent": -1}, "ground_state": {"method": "r²SCAN", "program": "dft", "energy_above_hull_meV_per_atom": 48, "magnetic_order": "ferromagnetic"}, "notes_on_the_results": {"notes": ["The plasma frequency is 3.50 eV at 2° from c, 3.01 along b and 1.99 at 2° from the normal to the bc plane, with a root mean square of 2.90.", "The resistivity times λ is 11.5 × 10⁻¹⁶ Ω m² at 2° from c, 15.0 along b and 30.4 at 2° from the normal to the bc plane, with a harmonic mean of 16.1.", "The mean plasma frequency is 2.04 eV for the majority spin and 2.06 eV for the minority spin, which add in squares. In these sums the two spins have 0.52 and 0.39 states per eV and atom, with root-mean-square velocities of 2.36 and 2.77 × 10⁵ m/s. With one relaxation time, the current's spin polarisation is 1%, in favour of the minority spin."]}, "run_times": {"this_property": ["r²SCAN single point with band energies, 11 runs (7 atoms, 960 k-points, spin-polarised): from 20 s (bands at 320 k-points) to 41 s (bands at 895 k-points) on 16 vCPUs, summing to 5.7 min.", "BoltzTraP2, band interpolation and Boltzmann transport, 3 runs (7 atoms, 13 bands): from 5 s (160 irreducible k-points) to 12 s (1,243 irreducible k-points) on 4 vCPUs (AMD EPYC), summing to 22 s.", "BoltzTraP2, band interpolation and Boltzmann transport (7 atoms, 13 bands, 3,581 irreducible k-points): 39 s on 32 vCPUs (AMD EPYC).", "Together these used 1.9 vCPU-hours."]}}